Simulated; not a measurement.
{"formula": "Rb2CuIrCl6", "space_group": "P-3m1", "property": "Bader charges", "method": {"name": "r²SCAN+rVV10, with Bader's analysis of the density", "program": "our DFT code", "known_error": "In our tests on over 100 crystals, our DFT code's and VASP's mean charges of an element differed by 0.01 e in the median, and by about 0.3 e at most, in perchlorates, where our DFT code's match a calculation with all the electrons."}, "notes": ["A Bader charge is not an oxidation state: in a salt it's usually smaller, and in an alloy it also counts how the atoms share the space.", "Our own script averages the atoms' charges, and gives any maximum of the density on a bond between two like atoms of a non-metal or metalloid to those atoms.", "The values leave out spin–orbit coupling.", "The remaining notes are on the crystal's structure and ground state.", "r²SCAN binds monovalent Cu in halides too weakly against divalent Cu and the metal, by 0.3 to 0.5 eV for each Cu atom in our tests against measurement. So it makes the real CuCl, CuBr and CuI unstable, and halides with less Cu too stable.", "r²SCAN+rVV10 puts Cu's and Ag's filled d levels too high, so such a compound's gap is typically 1 to 2 eV too narrow, and can close."], "structure": {"cell": {"a": 6.889, "c": 5.929}, "sites": [["Rb", "2d", "1/3", "2/3", 0.259], ["Cu", "1a", 0, 0, 0], ["Ir", "1b", 0, 0, 0.5], ["Cl", "6i", 0.1619, 0.8381, 0.7316]], "relaxed_in": "r²SCAN+rVV10", "starting_structure": "a calculated one, made by putting other elements into a structure from the Materials Project or the Crystallography Open Database and relaxing it with the learned potential PET-OMat"}, "values": {"mean_charges_e": {"Rb": 0.88, "Cu": 0.71, "Ir": 0.99, "Cl": -0.58}, "mean_basin_volumes_Å3": {"Rb": 27.3, "Cu": 11.6, "Ir": 14.6, "Cl": 27.2}}, "ground_state": {"method": "r²SCAN+rVV10", "program": "our DFT code", "energy_above_hull_meV_per_atom": 35, "magnetic_order": "none"}, "run_times": {"this_property": ["Our DFT code, r²SCAN+rVV10 single point with Bader charges (10 atoms, 180 k-points): 31 s on 4 vCPUs (Intel Xeon)."]}}